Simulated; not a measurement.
{"formula": "AuGa2", "space_group": "Fm-3m", "property": "relaxed structure and ground state", "method": {"name": "RPBE", "program": "dft", "in_general": "The crystal is relaxed with density functional theory in a plane-wave PAW code, using RPBE, a GGA functional, with spin. DFT starts from a learned potential's guess (PET-MAD or PET-OMat) where that lies near the starting structure, and from the starting structure too where the guess goes far. A few collinear magnetic orders are tried wherever a moment survives, and the relaxation keeps the starting symmetry unless such an order lowers it. All this is at 0 K, for perfectly ordered crystals, without zero-point energy, spin–orbit coupling, a Hubbard U or long-range dispersion forces."}, "structure": {"cell": {"a": 6.281}, "sites": [["Au", "4a", 0, 0, 0], ["Ga", "8c", 0.25, 0.25, 0.25]], "relaxed_in": "RPBE", "starting_structure": "a measured one from the Crystallography Open Database", "before_relaxation": {"space_group": "Fm-3m", "cell": {"a": 6.063}, "sites": [["Au", "4a", 0, 0, 0], ["Ga", "8c", 0.25, 0.25, 0.25]]}}, "values": {"volume_Å3_per_atom": 20.65, "density_g_per_cm3": 9.02, "formation_energy_eV_per_atom": -0.24, "band_gap_eV": 0.0, "magnetic_order": "none"}, "measured": ["Measured at an unlisted temperature: a = 6.063 Å (Wyckoff, Crystal Structures, volume 1, 1963; COD 9009000). The relaxed volume is 11.2% larger."], "notes_on_the_results": {"notes": ["Relaxed AuGa₂: space group Fm-3m, 3 atoms in the primitive cell, 20.65 Å³ per atom, 9.02 g/cm³", "Neighbours: Au has 8 Ga at 2.72 Å [cube]. Ga has 4 Au at 2.72 Å and 6 Ga at 3.14 Å.", "Formation energy: −0.240 eV per atom, from fcc Au (space group Fm-3m) and α-Ga (space group Cmce).", "Magnetism: no moments. No lower state came from starting with parallel spins.", "Band gap (RPBE): none, so it is a metal. The density of states at the Fermi level, averaged over about 0.1 eV, is 0.34 per eV per atom."]}, "run_times": {"this_calculation": ["RPBE single point, 4 runs (3 atoms): from 3 s (6×6×6 k-mesh, spin-polarised) to 4 s (8×8×8 k-mesh, spin-polarised, light settings) on 4 vCPUs (AMD EPYC), summing to 13 s.", "RPBE relaxation, 2 runs (3 atoms, 5 steps): 5 s (9×9×9 k-mesh) and 6 s (15×15×15 k-mesh) on 4 vCPUs (AMD EPYC).", "RPBE single point with band energies (3 atoms, 9×9×9 k-mesh, bands at 132 k-points): 3 s on 4 vCPUs (AMD EPYC).", "Together these used 1.8 vCPU-minutes."]}}